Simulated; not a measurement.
{"formula": "Na3Sc3SnSe8", "space_group": "R-3m", "property": "electric field gradients and quadrupole couplings", "method": {"name": "r²SCAN+rVV10", "program": "dft", "known_error": "In our tests on 74 crystals, 83 quadrupole couplings of various elements lay typically 10% from the measured ones, and within 25% four times in five, though small ones can be far off."}, "notes": ["The gradients are for atoms at rest. Vzz is the tensor's principal value of largest size. A coupling is the size of eQVzz/h, for the isotope's tabulated quadrupole moment Q (Stone, IAEA, INDC(NDS)-0833, 2021). A site's number counts its element's sites in the structure's order.", "Spin–orbit coupling is left out, which can move the gradients at and beside Sn. In our tests it moved some heavy elements' by next to nothing, and Bi's in Bi₂Se₃ by over half.", "The remaining notes are on the crystal's structure and ground state.", "The ground state's two gaps alone don't show whether spin–orbit coupling has inverted the bands.", "With spin–orbit coupling a gap in r²SCAN+rVV10 is usually too narrow, unless the bands are inverted, so it needn't be nearer the real one than the gap without."], "caution": "The crystal's structure or ground state is in some doubt; see the notes after the results.", "values": {"sites": {"Na": {"Vzz_1e21_V_per_m2": -0.22, "asymmetry": 0.66, "Vzz_axis": "along c", "isotope": "23Na", "quadrupole_coupling_size_MHz": 0.544, "highest_NQR_line_MHz": 0.291}, "Sc": {"Vzz_1e21_V_per_m2": -0.26, "asymmetry": 0.5, "isotope": "45Sc", "quadrupole_coupling_size_MHz": 1.39, "highest_NQR_line_MHz": 0.289}, "Sn": {"Vzz_1e21_V_per_m2": -2.16, "asymmetry": 0.0}, "Se1": {"Vzz_1e21_V_per_m2": 0.065, "asymmetry": 0.0}, "Se2": {"Vzz_1e21_V_per_m2": 18.0, "asymmetry": 0.01}}}, "structure": {"cell": {"a": 7.78, "c": 20.686}, "sites": [["Na", "9d", 0.5, 0, 0.5], ["Sc", "9e", 0.5, 0, 0], ["Sn", "3a", 0, 0, 0], ["Se", "6c", 0, 0, 0.2601], ["Se", "18h", 0.1664, 0.8336, 0.5925]], "relaxed_in": "r²SCAN+rVV10", "starting_structure": "a calculated one from the Alexandria database"}, "ground_state": {"method": "r²SCAN+rVV10", "program": "dft", "energy_above_hull_meV_per_atom": 18, "magnetic_order": "none"}, "notes_on_the_results": {"notes": ["The remaining notes are on the crystal's structure and ground state.", "In r²SCAN+rVV10, a gap as narrow as this crystal's is often half the real one, or less."]}, "run_times": {"this_property": ["r²SCAN+rVV10 single point with electric field gradients (15 atoms, 5×5×5 k-mesh): 38 s on 4 vCPUs (Intel Xeon)."]}}